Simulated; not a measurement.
{"formula": "MgAg2", "space_group": "Cmcm", "property": "orbital make-up of the electronic states", "method": {"name": "r²SCAN, with Löwdin's projections of the states", "program": "our DFT code", "known_error": "In our tests on 61 crystals, our DFT code and VASP agreed within 0.05 eV on a centre and 1 point on a share nine times in ten, but another choice of orbitals often changes a share by 10 to 60% of itself, and typically moves a centre by 0.1 eV, or by 0.3 for an early metal's d and 0.7 for a metal's p."}, "notes": ["Our DFT code projects the states on free atoms' orbitals, made orthogonal by Löwdin's method, and our own script averages over energy, so counts and shares are approximate.", "A shell's centre is the mean energy of the middle 80% of its filled states, over all its element's atoms, and its marks are the means around their 10% and 90% points. Its count includes its share of the bonds, so a formally empty shell has one too.", "Energies are from the Fermi level, and states are counted down to −12 eV. A shell may have gaps between its marks, so its centre is a mean and needn't be a level. Weight in a distant band can pull a mark far out, and the centre too.", "Densities of states are of both spins, and are converged to about 5%, except beside narrow peaks and in dips. Those at the Fermi level are averaged over about 0.1 eV, so beside a steep edge they take in its tail."], "caution": "Some of these results are doubtful; see the notes after them.", "values": {"filled_shells": {"Ag 4d": {"electrons_per_atom": 9.9, "centre_eV": -5.13, "lower_mark_eV": -6.2, "upper_mark_eV": -4.0}}, "states_at_the_fermi_level_per_eV_per_atom": 0.3, "mean_states_per_eV_per_atom_in_ranges_from_the_fermi_level": {"−1.5 to 0 eV": 0.28, "−0.3 to 0 eV": 0.3, "0 to 0.3 eV": 0.3, "0 to 1.5 eV": 0.29}, "shares_at_the_fermi_level_percent": {"Ag 4d": 7, "the rest": 93}, "states_at_the_fermi_level_per_eV_per_atom_of_its_element": {"Ag 4d": 0.031}}, "structure": {"cell": {"a": 8.9, "b": 4.949, "c": 4.818}, "sites": [["Mg", "4c", 0, 0.201, 0.25], ["Ag", "8g", 0.1662, 0.6902, 0.25]], "relaxed_in": "r²SCAN", "starting_structure": "a calculated one from the Materials Project"}, "ground_state": {"method": "r²SCAN", "program": "our DFT code", "energy_above_hull_meV_per_atom": 13, "magnetic_order": "none"}, "notes_on_the_results": {"notes": ["Within 1.5 eV of the Fermi level the density of states, per eV and atom and averaged over about 0.1 eV, is highest (0.30) at −0.15 eV. Within 1.5 eV of the Fermi level it is lowest (0.24) at the upper end of that range.", "The rest of the states lies in shells that aren't named, such as most elements' outer s, or in no orbital, as between the atoms. At the Fermi level it is so large that the named shells are a poor description. Most metals' empty p shells aren't projected on, so their neighbours' counts and shares take in part of that weight."]}, "run_times": {"this_property": ["Our DFT code, r²SCAN single point with density of states (6 atoms, 8×8×8 k-mesh, 3,150-point k-mesh for the density of states): 15 s on 16 vCPUs (AMD EPYC)."]}}